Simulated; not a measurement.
{"formula": "PmP3O9", "space_group": "Cc", "property": "band gap", "method": {"name": "HSE06, without phonons or spin–orbit coupling", "program": "our DFT code"}, "notes": ["HSE06's band edges were sought on its k-mesh, at points where the ground state's bands lie at or near their edges, and where its own levels pointed to a narrower gap. So a place that symmetry doesn't fix is usually taken from those bands, and is only rough.", "Real 4f levels can lie within the gap, and absorb light below it.", "Coordinates of k are in the reciprocal axes of the conventional cell.", "The remaining notes are on the crystal's structure and ground state.", "Pm is calculated as trivalent, with its 4f electrons held in the core, so their moment and levels are left out. Its PAW file is pslibrary's, regenerated with an added f projector that was set by agreement with VASP."], "values": {"band_gap_eV": 7.52, "gap_type": "indirect", "valence_top_at": "near k = (0.49, 0, 0.25)", "conduction_bottom_at": "Γ", "least_direct_gap_eV": 7.57, "least_direct_gap_at": "Γ"}, "structure": {"cell": {"a": 14.547, "b": 6.827, "c": 10.26, "beta": 127.81}, "sites": [["Pm", "4a", 0, 0.2308, 0], ["P", "4a", 0.1553, 0.4103, 0.837], ["P", "4a", 0.2572, 0.0899, 0.7745], ["P", "4a", 0.3423, 0.395, 0.6579], ["O", "4a", 0.0777, 0.3126, 0.8659], ["O", "4a", 0.1016, 0.4966, 0.1739], ["O", "4a", 0.1365, 0.024, 0.6395], ["O", "4a", 0.2287, 0.4249, 0.4727], ["O", "4a", 0.2552, 0.2606, 0.8797], ["O", "4a", 0.3119, 0.1903, 0.6959], ["O", "4a", 0.3427, 0.0582, 0.3933], ["O", "4a", 0.3529, 0.4497, 0.2687], ["O", "4a", 0.4443, 0.3657, 0.6594]], "relaxed_in": "r²SCAN", "starting_structure": "a guess, made by putting other elements into another crystal's structure, and relaxing or resizing it with learned potentials"}, "ground_state": {"method": "r²SCAN", "program": "our DFT code", "energy_above_hull_meV_per_atom": 24, "band_gap_eV": 6.37, "magnetic_order_without_4f_moments": "none"}, "notes_on_the_results": {"notes": ["The remaining notes are on the crystal's structure and ground state.", "The crystal lies 24 meV per atom above another structure of this formula, one built by analogy with a form of SmP₃O₉, in space group C222_1."], "on_the_method": {"known_error": "In our tests on 19 crystals other than halides to which it gave over 6 eV, HSE06 missed the measured gap, mostly an edge of absorption, by 0.65 eV on average, and was usually too narrow."}}, "run_times": {"this_property": ["Our DFT code, HSE06 single point with band energies (26 atoms, 18 k-points, bands at 5 k-points): 2.6 min on 16 vCPUs (Intel Xeon)."]}}